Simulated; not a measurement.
{"formula": "TlAgPu2Br8", "space_group": "P2/m", "property": "effective masses", "method": {"name": "r²SCAN+rVV10 without spin–orbit coupling or phonons, as the bare bands' conductivity masses, averaged over each edge's carriers at 300 K", "program": "The DFT code and BoltzTraP2 26.3.1"}, "notes": ["A carrier's mass is the harmonic mean over directions.", "The distance to the next band is the least at one k-point, among the states within 0.1 eV of the edge.", "The moments are held in their order, which a real crystal may have lost at 300 K. Another order, even of nearly the same energy, can halve or double a heavy mass.", "Values are capped at 50 mₑ. A heavier mass is only rough, and the interpolation's noise can make it far too light.", "In reality an actinide's 5f bands are much changed by spin–orbit coupling and by correlation, which are left out, so the figures for any edge that is made of them are only a rough guide.", "The remaining notes are on the crystal's structure and ground state.", "A partly filled 5f shell has several states in r²SCAN, and a calculation can end in one that is up to 0.1 eV per atom above the lowest, with another gap and another ranking of the magnetic orders.", "r²SCAN puts the filled 5f levels of plutonium too high and the empty ones too low, so the real gap may be much wider than r²SCAN's, as it was by 1.5 to 2 eV in our tests of three dioxides.", "With spin–orbit coupling a gap in r²SCAN+rVV10 is usually too narrow, so it needn't be nearer the real one than the gap without.", "r²SCAN+rVV10 can choose the wrong magnetic order, or give one to a crystal that really has none."], "caution": "Some of these results are doubtful; see the notes after them.", "values": {"electron_mass_mₑ": "over 50", "electron_masses_by_direction_mₑ": {"along [10−1]": 42, "along b": "over 50", "along [101]": "over 50"}, "electron_density_of_states_mass_mₑ": 19, "effective_density_of_conduction_states_at_300_K_per_cm3": 2.1e+21, "distance_to_the_next_conduction_band_of_its_spin_eV": 0.0, "hole_mass_mₑ": "over 50", "hole_masses_by_direction_mₑ": {"at 16° from the normal to the ab plane": "over 50", "at 16° from a": "over 50", "along b": "over 50"}, "hole_density_of_states_mass_mₑ": 28, "effective_density_of_valence_states_at_300_K_per_cm3": 3.8e+21, "distance_to_the_next_valence_band_of_its_spin_eV": 0.0}, "structure": {"cell": {"a": 6.727, "b": 8.904, "c": 6.9, "beta": 93.57}, "sites": [["Tl", "1a", 0, 0, 0], ["Ag", "1b", 0, 0.5, 0], ["Pu", "2l", 0.5, 0.2581, 0.5], ["Br", "2m", 0.2673, 0, 0.6211], ["Br", "2n", 0.2586, 0.5, 0.6448], ["Br", "4o", 0.26, 0.2788, 0.1513]], "relaxed_in": "r²SCAN+rVV10", "starting_structure": "a calculated one from the Alexandria database"}, "ground_state": {"method": "r²SCAN+rVV10", "program": "dft", "energy_above_hull_meV_per_atom": 81, "magnetic_order": "antiferromagnetic"}, "notes_on_the_results": {"notes": ["Electrons: 41.9 mₑ along [10−1], 52 along b and 890 along [101], with a harmonic mean of 68. Their density-of-states mass, with all bands and valleys, is 19.0 mₑ. At the edge's own wavevector, the next band of its spin lies 0.04 eV higher. Among the states within 0.1 eV of the edge, that vertical distance falls to zero.", "Holes: 500 mₑ at 16° from the normal to the ab plane, 1100 at 16° from a and 2200 along b, with a harmonic mean of 890. Their density-of-states mass, with all bands and valleys, is 28.5 mₑ. At the edge's own wavevector, the next band of its spin lies 0.01 eV lower. Among the states within 0.1 eV of the edge, that vertical distance falls to zero.", "The gap of these bands, 1.06 eV, is well under HSE06's, 2.86, so their edges may be other states than the real ones, or have other shapes.", "The magnetic cell is twice as large as the crystal's primitive cell. That folds the bands, so the next band can be the same one, brought from another wavevector.", "The interpolation failed our checks on a uniform k-mesh of 72 points, so these masses are from one of 210, with any finer points near the band edges.", "A check of the slopes at some points suggests that the interpolation makes the electrons about 11% too heavy.", "The remaining notes are on the crystal's structure and ground state.", "The ground state's moments on plutonium are the spins alone, without the orbital moments that spin–orbit coupling brings. The real moments on plutonium, and their order, may be quite different, or they may vanish."], "on_the_method": {"known_error": "We have no test on magnets or on bands as narrow as its electrons' and holes', whose masses depend strongly on the functional, and whose real carriers often hop as small polarons."}}, "run_times": {"this_property": ["r²SCAN+rVV10 single point with band energies, 15 runs (24 atoms, 48 k-points, spin-polarised): from 94 s (bands at 1 k-point) to 15 min (bands at 191 k-points) on 16 vCPUs, summing to 81 min.", "BoltzTraP2, band interpolation and Boltzmann transport, 2 runs (24 atoms, 24 bands): 3 s (41 irreducible k-points) and 7 s (614 irreducible k-points) on 4 vCPUs.", "Together these used 22 vCPU-hours."]}}